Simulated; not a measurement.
{"formula": "HoYGeI2", "space_group": "P3m1", "property": "refractive index and optical absorption", "method": {"name": "r²SCAN+rVV10 by independent particles, moved to HSE06's gap, without excitons, local fields, phonons or spin–orbit coupling", "program": "our DFT code", "known_error": "We have no test with 4f electrons held in the core, and in our tests on 54 other crystals with direct gaps over 1.2 eV, it missed the refractive index measured below the gap by 3% on average."}, "notes": ["Local fields would lower the index and the absorption most for light polarised perpendicular to its layers. In our tests on four layered semiconductors, that index less the one within the layers was 0.2 to 0.6 too high, so a large birefringence may be half the real one, and a small one many times too small or of the wrong sign. If p, d or f levels of I form a band edge, spin–orbit coupling mixes them, which can shrink the spread between polarisations. The 4f electrons of Ho are held in the core, so every transition from or to them is missing, and the real crystal can absorb light below these onsets.", "The remaining notes are on the crystal's structure and ground state.", "Ho is calculated as trivalent, with its 4f electrons held in the core, so their moment and levels are left out. Its PAW file is pslibrary's, regenerated with an added f projector that was set by agreement with VASP.", "With spin–orbit coupling a gap in r²SCAN+rVV10 is usually too narrow, so it needn't be nearer the real one than the gap without.", "The ground state's values with spin–orbit coupling are our DFT code's without it, plus the changes that VASP finds in r²SCAN, since our DFT code can't add it with our PAW files that hold 4f electrons in the core."], "caution": "Some of these results are doubtful; see the notes after them.", "values": {"refractive_index_at_long_wavelengths": 3.29, "electronic_permittivity": 10.8, "refractive_index_at_589_nm": 2.75, "refractive_index_at_589_nm_by_polarisation": {"across c": 2.65, "along c": 3.23}, "birefringence_at_long_wavelengths": 0.751, "birefringence_at_589_nm": 0.579, "abbe_number": null, "onset_of_direct_absorption_at_1_per_μm_eV": 0.96, "onset_above_band_gap_eV": 0.47, "onset_of_direct_absorption_at_10_per_μm_eV": 1.02, "direct_absorption_at_589_nm_per_μm": 31, "efficiency_of_an_ideal_solar_cell_0.5_μm_thick_by_direct_absorption_percent": 10.4}, "structure": {"cell": {"a": 4.198, "c": 10.562}, "sites": [["Ho", "1a", 0, 0, 0], ["Y", "1b", "1/3", "2/3", 0.2922], ["Ge", "1c", "2/3", "1/3", 0.1445], ["I", "1a", 0, 0, 0.4823], ["I", "1b", "1/3", "2/3", 0.8123]], "relaxed_in": "r²SCAN+rVV10", "starting_structure": "a calculated one from the Open Quantum Materials Database"}, "ground_state": {"method": "r²SCAN+rVV10", "program": "our DFT code", "energy_above_hull_meV_per_atom": 2, "magnetic_order_without_4f_moments": "none"}, "notes_on_the_results": {"notes": ["Every transition is moved up by 0.23 eV, which makes the least direct gap 0.96 eV, as in HSE06. The band gap in HSE06 is 0.49 eV, and without phonons nothing is absorbed between the two.", "The transition across r²SCAN+rVV10's least direct gap, at M, is allowed: its Kane energy 2|p|²/m is 1.44 eV, as a mean over polarisations (2.2 across c and 0.00 along c).", "Some polarisation reaches 1 per μm at 0.96 eV, and at 1.46 eV all of them do, a spread of 0.50 eV. By axis, it is first reached at 0.96 eV across c and 1.46 eV along c.", "Up to 8 eV, the mean ε₂, smoothed by 0.1 eV, has peaks of 11 at 1.2 eV, 7.8 at 4.5 eV and 9.6 at 6.2 eV.", "Light of 589 nm lies above the direct gap, so the index there is the real part of a complex one, which we haven't tested and which can change fast with the wavelength. The mean index doesn't rise from 656 nm to 486, where it is 2.77 and 2.28, so it has no Abbe number.", "Sunlight (AM1.5G) offers 66.8 mA/cm² above the band gap of 0.49 eV, of which a film 500 nm thick on a mirror, with no reflection at its front, absorbs 50.3 by direct transitions. With only the radiative loss of a perfect absorber with that gap, a film's efficiency would be 10.4%.", "Spin–orbit coupling, which is left out, may take much of so narrow a gap or invert it, which would make this spectrum's edge false.", "The onsets share the error of HSE06's gap. We have no test on a narrow gap among heavy atoms with 4f electrons in the core, and in our tests on 56 compounds of Tl, Pb or Bi, HSE06 without spin–orbit coupling missed the measured gap by 0.5 eV on average, and was usually too wide.", "The remaining notes are on the crystal's structure and ground state.", "The ground state's band edges weren't searched for again with spin–orbit coupling, so its gap with that may be too wide.", "In r²SCAN+rVV10, a gap as narrow as this crystal's is often half the real one, or less."]}, "run_times": {"this_property": ["Our DFT code, HSE06 single point with band energies (5 atoms, 144 k-points, bands at 2 k-points): 2.2 min on 16 vCPUs (Intel Xeon).", "Our DFT code, r²SCAN+rVV10 single point with independent-particle optics (5 atoms, 243 k-points, 74 bands, k·p interpolation between the k-points): 83 s on 4 vCPUs (Intel Xeon).", "Our DFT code, r²SCAN+rVV10 single point with independent-particle optics (5 atoms, 243 k-points, 1 k-point for the optics, 19 empty bands): 30 s on 4 vCPUs (Intel Xeon).", "Together these used 42 vCPU-minutes."]}}